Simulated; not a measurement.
{"formula": "Na3La2CeS6", "space_group": "C2/m", "property": "orbital make-up of the electronic states", "method": {"name": "r²SCAN+rVV10, with Löwdin's projections of the states", "program": "our DFT code", "known_error": "In our tests on 61 crystals, our DFT code and VASP agreed within 0.05 eV on a centre and 1 point on a share nine times in ten, but another choice of orbitals often changes a share by 10 to 60% of itself, and typically moves a centre by 0.1 eV, or by 0.3 for an early metal's d and 0.7 for a metal's p."}, "notes": ["Our DFT code projects the states on free atoms' orbitals, made orthogonal by Löwdin's method, and our own script averages over energy, so counts and shares are approximate.", "A shell's centre is the mean energy of the middle 80% of its filled states, over all its element's atoms, and its marks are the means around their 10% and 90% points. Its count includes its share of the bonds, so a formally empty shell has one too.", "The shares of the highest filled and the lowest empty state are means over any states that are degenerate with them. Those within 0.3 eV can differ, since a flatter band nearby can outweigh that state.", "The rest of the states lies in shells that aren't named, such as most elements' outer s, or in no orbital, as between the atoms. Most metals' empty p shells aren't projected on, so their neighbours' counts and shares take in part of that weight.", "The d shells of La and Ce are wide enough to take in part of the neighbours' states, so their weight in the filled states can be too high.", "The f shell of La is empty in the free atom, so its count is mixed in from other states, and its weight in the filled states depends much on the projection.", "These states are calculated without spin–orbit coupling, which would split Ce 4f.", "The remaining notes are on the crystal's structure and ground state.", "r²SCAN leaves the 4f electron of trivalent Ce at the Fermi level, which can make an insulator a metal. A partly filled 4f shell has several states in r²SCAN, and a calculation can end in one that is up to 0.1 eV per atom above the lowest.", "r²SCAN+rVV10 can choose the wrong magnetic order, or give one to a crystal that really has none."], "caution": "The crystal's structure or ground state is in some doubt; see the notes after the results.", "structure": {"cell": {"a": 7.258, "b": 12.572, "c": 6.983, "beta": 110.27}, "sites": [["Na", "2a", 0, 0, 0], ["Na", "4g", 0, 0.3341, 0], ["La", "4h", 0, 0.1667, 0.5], ["Ce", "2d", 0, 0.5, 0.5], ["S", "4i", 0.249, 0, 0.7379], ["S", "8j", 0.2448, 0.3348, 0.7388]], "relaxed_in": "r²SCAN+rVV10", "starting_structure": "a calculated one from the Alexandria database"}, "values": {"filled_shells": {"La 5d": {"electrons_per_atom": 1.7, "centre_eV": null, "lower_mark_eV": null, "upper_mark_eV": -2.7}, "La 4f": {"electrons_per_atom": 0.2, "centre_eV": -2.6, "lower_mark_eV": -3.6, "upper_mark_eV": -2.2}, "Ce 5d": {"electrons_per_atom": 1.7, "centre_eV": null, "lower_mark_eV": null, "upper_mark_eV": -2.8}, "Ce 4f": {"electrons_per_atom": 1.2, "centre_eV": -0.31, "lower_mark_eV": -2.5, "upper_mark_eV": 0.0}, "S 3p": {"electrons_per_atom": 4.8, "centre_eV": -3.09, "lower_mark_eV": -4.1, "upper_mark_eV": -2.3}}, "shares_within_0.3_eV_of_the_valence_band_top_percent": {"Ce 4f": 98, "La 5d": 1}, "shares_within_0.3_eV_of_the_conduction_band_bottom_percent": {"Ce 4f": 68, "La 5d": 18, "Ce 5d": 5, "S 3p": 3, "La 4f": 2, "the rest": 4}, "shares_of_the_highest_filled_state_percent": {"Ce 4f": 99}, "shares_of_the_lowest_empty_state_percent": {"La 5d": 54, "Ce 5d": 27, "S 3p": 9, "the rest": 10}, "other_spins_edge_below_the_valence_band_top_eV": 2.01, "other_spins_edge_above_the_conduction_band_bottom_eV": 0.06, "top_and_bottom_have_opposite_spins": false}, "ground_state": {"method": "r²SCAN+rVV10", "program": "our DFT code", "energy_above_hull_meV_per_atom": 0, "magnetic_order": "ferromagnetic", "kind_of_order_is_decided_in_this_method": false}, "notes_on_the_results": {"notes": ["Part of La 5d lies far down, among the s bands, which pull its lower mark down to −12.5 eV, and can pull its centre too, which comes out at −4.38 eV, so neither is given as a value.", "Part of Ce 5d lies far down, among the s bands, which pull its lower mark down to −12.5 eV, and can pull its centre too, which comes out at −4.39 eV, so neither is given as a value.", "Energies are from the valence-band top, and states are counted down to −12 eV, or −17 for La 5d, Ce 5d and S 3p. A shell may have gaps between its marks, so its centre is a mean and needn't be a level. Weight in a distant band can pull a mark far out, and the centre too.", "The remaining notes are on the crystal's structure and ground state.", "The magnetic order is undecided, since the lowest states are too close to rank with confidence.", "Beside the open 4f shell of trivalent Ce, the gap in r²SCAN+rVV10 usually opens at the 4f levels, and one of this size was typically a third of HSE06's in our tests."]}, "run_times": {"this_property": ["Our DFT code, r²SCAN+rVV10 single point with density of states (12 atoms, 5×5×5 k-mesh, 900-point k-mesh for the density of states, spin-polarised): 2.6 min on 16 vCPUs (Intel Xeon)."]}}